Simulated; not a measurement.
{"fragment": "H2O2", "formula": "H2O2", "face": "Co(0001)", "about": "Part of a network of reactions for the thermal atomic layer deposition of Co on itself. The slab was cut from the crystal at rev-vdW-DF2's lattice (a = 2.478, c = 4.003 Å), and is 6.0 Å thick, with its lowest 50% of atoms held. It's a magnet in rev-vdW-DF2, with up to 1.7 μB on an atom, and the learned potentials that proposed its structures take no spin. In rev-vdW-DF2's tests of this slab with Cl, CO and an adatom, a finer k-mesh than the energies' moved an energy of adsorption by up to 0.02 eV (1.2%), a wider cell (where the site was the same) by 0.01 eV (0.7%), and more held layers by 0.02 eV (0.9%), where the percentages are of those energies' mean size. r²SCAN+rVV10 makes the clean slab a stronger magnet than rev-vdW-DF2 does (1.80 μB an atom against 1.67), and can stand apart on it: counted from CH₄ and H₂, it puts a C atom 0.67 eV higher, against at most 0.13 on the pure metals without spin.", "method": "Plane-wave PAW DFT. rev-vdW-DF2 made the structures and vibrations, from starts that learned potentials proposed, and r²SCAN+rVV10, optB88-vdW and RPBE are single points on those structures. optB88-vdW is close kin to rev-vdW-DF2, so their agreement shows little, and RPBE has no dispersion, so it binds large fragments too weakly. A star marks what is adsorbed. Each fragment is alone in its cell on a clean face, where a film that grows is crowded and rough. Energies are electronic, with no zero-point energy unless they say so. The slab is Co64, with its lowest 32 atoms held, in a cell of 0.85 nm² by 22.5 Å, with a dipole correction. Its k-mesh is 2×2 shifted for structures and 3×3 shifted for energies, which are extrapolated from a Gaussian smearing of 0.2 eV. Each energy had a search for lower electronic states. rev-vdW-DF2's also tested for a magnet, and the other methods have spin only where it found one. Free molecules and solids were relaxed in rev-vdW-DF2 too, in cells and meshes of their own, and each method has one cutoff for them and the slab. Atoms count as bonded within 1.22 times the sum of their covalent radii plus 0.1 Å, and hollows of different stacking aren't told apart. Wavenumbers are with the slab held still, so by the reduced mass the stretch of a bond to one of its atoms is too low, by up to about half where that atom is much the lighter.", "search": "The learned potential PET-MAD relaxed 40 starts, which were made by docking it at random sites. It then tried 16 changes to the lowest. Another learned potential relaxed 96 more starts. DFT relaxed 4 of the proposed structures.", "known_errors": ["Against 9 binding energies of H, O and small molecules on Ru, Rh and Ir, derived from measurements, the mean absolute error was 0.33 eV (29% of the mean size) in rev-vdW-DF2, 0.49 (43%) in r²SCAN+rVV10, 0.33 (29%) in optB88-vdW and 0.29 (25%) in RPBE. In rev-vdW-DF2, all of them were too strong. RPBE's error is mostly that of NH₃ and two alkanes, which it binds too weakly or not at all. In rev-vdW-DF2, 7 differences between them of over 0.2 eV (0.61 on average) were 25% off, and 100% had the right sign. So rev-vdW-DF2 missed our pass mark (0.2 eV and 25%, with differences under 50% off and 85% right in sign). Trends between faces are barely tested. No measured case had a halogen, a precursor or a large ligand, or was on Mo or a compound.", "A random 75 early fragments were searched again, about three times as hard and from another seed. In rev-vdW-DF2 that found a state over 0.1 eV lower (3% of a mean formation energy) in 6 of them, by at most 0.8 eV. The larger ones among them had had about 50 to 65 starts on PET-MAD, where later ones have 112."], "first_starts_that_became_something_else_on_PET-MAD": {"2 OH*": 20, "H2O* + O*": 2, "OH* + H* + O*": 2}, "adsorption_energy_eV": {"reaction": "H2O2(g) → H2O2*", "rev-vdW-DF2": -0.57, "r²SCAN+rVV10": -0.68, "optB88-vdW": -0.6, "RPBE": -0.05, "range": "0.63 eV, 133% of their mean size (0.11 eV without RPBE)", "signs": "agree"}, "formation_energy_eV": {"reaction": "2 H2O(g) → H2O2* + H2(g)", "rev-vdW-DF2": 2.87, "r²SCAN+rVV10": 2.95, "optB88-vdW": 2.8, "RPBE": 3.44, "range": "0.64 eV, 21% of their mean size (0.15 eV without RPBE)", "signs": "agree"}, "desorption": {"about": "Whole, by detailed balance with an ideal gas, assuming that every collision sticks with no barrier, on 15 sites a nm². It may react sooner. The adsorbate's atoms vibrate harmonically on a rigid slab, with imaginary modes and those under 50 cm⁻¹ raised to that, which understates the entropy of what is loosely bound.", "°C": [200, 300, 400], "rev-vdW-DF2_zero_point_change_on_adsorbing_eV": 0.01, "free_energy_of_adsorption_at_10_Pa_eV": {"rev-vdW-DF2": [0.52, 0.74, 0.96], "r²SCAN+rVV10": [0.41, 0.63, 0.85], "optB88-vdW": [0.49, 0.71, 0.93]}, "log10_rate_constant_per_s": {"rev-vdW-DF2": [9.7, 10.6, 11.2], "r²SCAN+rVV10": [8.5, 9.7, 10.4], "optB88-vdW": [9.4, 10.3, 11.0], "range": [1.2, 0.9, 0.8]}, "unbound_at_this_structure_or_too_weakly_bound_for_a_rate_in": ["RPBE"]}, "in_rev-vdW-DF2": {"bonded": "O to 1 Co", "bonds_to_the_slab_Å": {"O1–Co(s)": [2.09]}, "own_bonds_Å": {"O1–H2": 0.98, "O1–O3": 1.5, "O3–H4": 0.99}, "bader_charge_e": -0.09, "bader_charges_e": {"O1": -0.63, "H2": 0.57, "O3": -0.54, "H4": 0.51}, "work_function_eV": {"clean": 5.21, "with_it": 5.21}, "d_band_centre_of_the_bonded_atoms_when_clean_eV": -1.39, "moment_of_the_cell_μB": {"clean": 106.89, "with_it": 106.74}, "largest_move_of_a_slab_atom_Å": 0.1, "wavenumbers_cm-1": "52 59 88 154 235 288 496 636 1191 1319 3292 3499", "structure_Å": "O1 0.00 0.00 2.18; H2 -0.17 0.93 2.46; O3 -1.03 -0.73 3.00; H4 -1.69 -0.94 2.28; Co(s) -0.16 -0.05 0.10"}, "doubts": ["Some of these results are doubtful; see the notes after them."], "notes_on_the_results": {"doubts": ["In DFT 1 of its 4 starts didn't stay whole, and the lowest of those became 2 OH*, so this minimum may be a high and short-lived one, whose energy is no guide to how strongly the face binds it."]}, "run_times": ["a search for a fragment's poses with the learned potential PET-MAD (68 atoms): 395 s on 16 vCPUs (Intel Xeon).", "relaxations with a learned potential, and not DFT (68 atoms): 19 s on one shared H100.", "rev-vdW-DF2 relaxation of a slab, 5 runs (64 to 68 atoms): 82 to 546 s each on 16 vCPUs (AMD EPYC, Intel Xeon).", "rev-vdW-DF2 single point on a slab, with a search for lower electronic states, 3 runs (64 to 68 atoms): 138 to 294 s each on 16 vCPUs (AMD EPYC, Intel Xeon).", "r²SCAN+rVV10 single point on a slab, with a search for lower electronic states, 2 runs (64 to 68 atoms): 241 to 889 s each on 16 vCPUs (AMD EPYC, Intel Xeon).", "optB88-vdW single point on a slab, with a search for lower electronic states, 2 runs (64 to 68 atoms): 255 to 277 s each on 16 vCPUs (AMD EPYC, Intel Xeon).", "RPBE single point on a slab, with a search for lower electronic states, 2 runs (64 to 68 atoms): 124 to 243 s each on 16 vCPUs (AMD EPYC, Intel Xeon).", "rev-vdW-DF2 force constants of an adsorbate by finite differences in the DFT code (68 atoms): 972 s on 16 vCPUs (Intel Xeon)."]}